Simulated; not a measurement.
{"formula": "Cd4ZnSe5", "space_group": "R3m", "property": "point defect", "of": {"defect": "N on Se's site", "site": ["Se", "3a", 0, 0, 0.6485]}, "method": {"name": "r²SCAN+rVV10 supercell at one k-point, searched from several starting structures in PBEsol, corrected for its size, and set against HSE06's band edges", "program": "VASP 6.6.1, with our DFT code for the band edges and the permittivity, and pydefect 0.10.1 for the correction", "known_error": "Twenty-four acceptors' levels were 0.26 eV from measured ones on average, and mostly too deep; formation energies were 0.5 eV off for Schottky and Frenkel pairs, nearly all in halides, and a like calculation of neutral oxygen vacancies was 0.8 eV off."}, "notes": ["Charges from +1 to −1 were calculated, in a supercell of 70 atoms whose images lie 11.2 Å apart. There, at one mean-value k-point, away from Γ, VASP relaxed ten defect structures with PBEsol, and then, with r²SCAN+rVV10, the best at each charge that the defect held. A relaxation stops, often at its first step in the second functional, once it is predicted to gain under 4 meV more in the first or 8 meV in the second, and that gain is counted. One that runs out of steps may have up to 50 meV left. The size correction (after Kumagai and Oba) uses a static permittivity of 9.7 to 10.1 by axis. Of three sites it is on the one that is lowest at a charge of −1, by 0.04 and 0.11 eV in PBEsol. Its other charges were started only there, and on another site its levels may differ. Of the five sites that Se has, only three were calculated.", "N₂ is taken as no richer than at 1000 K and 1 bar, and all else is at 0 K.", "Only the nearest neighbours are listed, so longer bonds may be left out."], "caution": "Some of these results are doubtful; see the notes after them.", "structure": {"cell": {"a": 4.24, "c": 52.336}, "sites": [["Cd", "3a", 0, 0, 0], ["Cd", "3a", 0, 0, 0.1965], ["Cd", "3a", 0, 0, 0.4018], ["Cd", "3a", 0, 0, 0.5983], ["Zn", "3a", 0, 0, 0.7986], ["Se", "3a", 0, 0, 0.0503], ["Se", "3a", 0, 0, 0.2468], ["Se", "3a", 0, 0, 0.4523], ["Se", "3a", 0, 0, 0.6485], ["Se", "3a", 0, 0, 0.8452]], "relaxed_in": "r²SCAN+rVV10", "starting_structure": "a calculated one from the Alexandria database"}, "values": {"host_band_gap_eV": 1.57, "stable_charges": [0, -1], "further_charges_may_be_stable": true, "transition_levels": [{"charges": "0/-1", "above_valence_band_eV": null, "below_conduction_band_eV": null}], "formation_energy_with_fermi_level_at_valence_band_top_eV": {"0": null, "-1": 3.52}, "formation_energy_with_fermi_level_in_mid_gap_eV": 2.73, "growth_for_these_energies": {"favours_the_defect": "most", "chemical_potentials_from_elements_at_0_K_eV": {"N": -1.03, "Se": -1.45}, "in_equilibrium_with": ["the phases into which the crystal would decompose, in its place", "elemental Cd", "N₂ gas at 1000 K and 1 bar", "solid CdSe from the Materials Project"]}}, "ground_state": {"method": "r²SCAN+rVV10", "program": "our DFT code", "energy_above_hull_meV_per_atom": 18, "magnetic_order": "none"}, "notes_on_the_results": {"notes": ["Aligned by the mean electrostatic potential, HSE06's valence-band top lies 0.27 eV below r²SCAN+rVV10's, and its conduction-band bottom 0.25 eV above r²SCAN+rVV10's, whose gap is 1.04 eV with the supercell's settings. Unless it is said below, a deep level stays put while those edges move, so its depth changes by that edge's shift.", "The level (0/−1) isn't settled: at a charge of 0, the search for a trapped hole found only one that has at most a quarter of its orbital on any one atom, and whose depth this method can't give. Such a carrier can still be a small polaron that one atom shares with its neighbours. By r²SCAN or r²SCAN+rVV10, with the self-interaction taken out, most that we examined had over two thirds of their orbital on seven atoms. It isn't known whether the defect can turn positive.", "At a charge of −1, it has 4 Cd at 2.16 Å, where Se had 4 Cd at 2.63 Å.", "These energies put the crystal 18 meV per atom above its competing phases of other formulas, which is within the functional's error, so it is taken as level with them, which narrows the chemical potentials' range or fixes them.", "These further numbers aren't settled. A state at a charge of 0 isn't counted, since a carrier might trap itself more deeply. If it is counted, then by r²SCAN+rVV10's own states, at +1, 0 and −1, (0/−1) lies 0.10 eV above the valence-band top. A carrier in a wide orbital is counted from its band edge there, and moves with it from r²SCAN to HSE06. The energy of a hole in a wide orbital depends on the cell. At its one k-point, the perfect crystal's highest filled level lies 0.12 eV below the valence-band top. At a charge of 0 the search for a trapped hole found one that is bound by 0.36 eV, but only 21% of it lies on its leading atom. The distortion that traps the hole costs 0.14 eV, so that its light would peak at 1.07 eV.", "These numbers aren't settled, and are only for information. With the Fermi level at the valence-band top, the formation energy came out at 3.42 eV or less at a charge of 0. A bound isn't a run's energy, but that of the next charge with a weakly bound carrier added.", "With the Fermi level at the valence-band top, the formation energy is 3.62 eV at a charge of +1. By these runs that charge is never stable, and in a larger cell the defect may not keep it.", "The remaining notes are on the crystal's structure and ground state.", "At its size, the gap in r²SCAN+rVV10 is typically 20 to 40% too narrow, by our tests, and can be under half the real one."]}, "run_times": {"this_property": ["Our DFT code, r²SCAN single point, 2 runs (10 atoms): 15 s (49 k-points) and 31 s (169 k-points) on 4 vCPUs (AMD EPYC).", "Our DFT code, r²SCAN single point with band energies, 2 runs (10 atoms, 49 k-points): 15 s (bands at 3 k-points) and 25 s (bands at 28 k-points) on 4 vCPUs (AMD EPYC).", "Our DFT code, HSE06 single point (10 atoms, 64 k-points): 83 s on 16 vCPUs (Intel Xeon).", "Our DFT code, r²SCAN single point with band energies (10 atoms, 100 k-points, bands at 4 k-points): 15 s on 4 vCPUs (Intel Xeon 6975P-C).", "Our DFT code, r²SCAN DFPT Γ-point phonons, permittivity and Born charges with their ground state (10 atoms, 100 k-points, 200-point k-mesh for the density and further k-points of its own for the field's response): 6.9 min on 4 vCPUs (Intel Xeon Platinum 8488C).", "pydefect, finite-size charge corrections, 17 runs: 2 to 4 s each on 4 vCPUs (AMD EPYC), summing to 39 s.", "Its runs, timed or not, include those on the perfect crystal, and any on an element, but not those behind its hull of competing phases."]}}